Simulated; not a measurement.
{"formula": "C30H20Cl2", "space_group": "P-1", "property": "effective masses", "method": {"name": "r²SCAN+rVV10 without spin–orbit coupling or phonons, as the bare bands' conductivity masses, averaged over each edge's carriers at 300 K", "program": "The DFT code and BoltzTraP2 26.3.1"}, "notes": ["A carrier's mass is the harmonic mean over directions.", "The distance to the next band is the least at one k-point, among the states within 0.1 eV of the edge.", "Values are capped at 50 mₑ. A heavier mass is only rough, and the interpolation's noise can make it far too light.", "Coordinates of k are in the reciprocal axes of the conventional cell."], "caution": "The crystal's structure or ground state is in some doubt; see the notes after the results.", "structure": {"cell": {"a": 6.736, "b": 9.436, "c": 9.454, "alpha": 66.69, "beta": 72.81, "gamma": 79.1}, "sites": [["C", "2i", 0.0174, 0.0395, 0.3097], ["C", "2i", 0.0774, 0.7848, 0.085], ["C", "2i", 0.1097, 0.3051, 0.1867], ["C", "2i", 0.1004, 0.5898, 0.3435], ["C", "2i", 0.0973, 0.6434, 0.7683], ["C", "2i", 0.1193, 0.3788, 0.5947], ["C", "2i", 0.1388, 0.1874, 0.8559], ["C", "2i", 0.1652, 0.1469, 0.2274], ["C", "2i", 0.1887, 0.9069, 0.6459], ["C", "2i", 0.1925, 0.6766, 0.1821], ["C", "2i", 0.2184, 0.4681, 0.437], ["C", "2i", 0.2331, 0.2658, 0.7009], ["C", "2i", 0.2507, 0.7487, 0.6815], ["C", "2i", 0.4395, 0.437, 0.3682], ["C", "2i", 0.4692, 0.7048, 0.6235], ["H", "2i", 0.063, 0.9168, 0.3394], ["H", "2i", 0.1501, 0.8462, 0.9615], ["H", "2i", 0.1385, 0.5198, 0.801], ["H", "2i", 0.2278, 0.3869, 0.1213], ["H", "2i", 0.231, 0.1055, 0.9346], ["H", "2i", 0.3056, 0.9896, 0.5808], ["H", "2i", 0.3569, 0.653, 0.1335], ["H", "2i", 0.3995, 0.2447, 0.6588], ["H", "2i", 0.4323, 0.1993, 0.4346], ["H", "2i", 0.4677, 0.4639, 0.6956], ["Cl", "2i", 0.425, 0.0814, 0.1733]], "relaxed_in": "r²SCAN+rVV10", "starting_structure": "a measured one from the Crystallography Open Database"}, "values": {"electron_mass_mₑ": 3.6, "electron_masses_by_direction_mₑ": {"at 4° from [01−1]": 1.6, "at 7° from the normal to the bc plane": 6.2, "at 6° from [011]": 26}, "electron_density_of_states_mass_mₑ": 4.6, "effective_density_of_conduction_states_at_300_K_per_cm3": 2.4e+20, "conduction_bottom_at": "zone-boundary point k = (0.5, 0, 0.5)", "distance_to_the_next_conduction_band_eV": 0.8, "hole_mass_mₑ": 3.9, "hole_masses_by_direction_mₑ": {"at 22° from [10−1]": 1.9, "at 7° from [01−1]": 4.6, "at 16° from [111]": "over 50"}, "hole_density_of_states_mass_mₑ": 4.8, "effective_density_of_valence_states_at_300_K_per_cm3": 2.7e+20, "valence_top_at": "zone-boundary point k = (0.5, 0.5, 0.5)", "distance_to_the_next_valence_band_eV": 0.76}, "ground_state": {"method": "r²SCAN+rVV10", "program": "dft", "energy_above_hull_meV_per_atom": 180, "magnetic_order": "none"}, "notes_on_the_results": {"notes": ["Holes, whose edge lies at the zone-boundary point k = (0.5, 0.5, 0.5): 1.87 mₑ at 22° from [10−1], 4.62 at 7° from [01−1] and 54 at 16° from [111], with a harmonic mean of 3.89. Their density-of-states mass, with all bands and valleys, is 4.83 mₑ. At the edge's own wavevector, the next band lies 1.24 eV lower. Among the states within 0.1 eV of the edge, that vertical distance falls to about 0.76 eV.", "The remaining notes are on the crystal's structure and ground state.", "Its volume ends 7% smaller than in the measured structure from which it began. The calculation leaves out thermal and zero-point expansion.", "In our tests on crystals of molecules, so narrow a gap in r²SCAN+rVV10 was typically 25 to 40% narrower than HSE06's, which may itself be too narrow."], "on_the_method": {"known_error": "We have no test on crystals of molecules or on bands as narrow as its electrons' and holes', whose masses depend strongly on the functional, and whose real carriers often hop as small polarons."}}, "run_times": {"this_property": ["r²SCAN+rVV10 single point with band energies, 5 runs (52 atoms, 24 k-points): from 17 s (bands at 58 k-points) to 49 s (bands at 320 k-points) on 16 vCPUs (AMD EPYC), summing to 2.9 min.", "BoltzTraP2, band interpolation and Boltzmann transport (52 atoms, 2 bands, 568 irreducible k-points): 6 s on 4 vCPUs (AMD EPYC).", "Together these used 46 vCPU-minutes."]}}